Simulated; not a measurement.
{"formula": "As", "space_group": "R-3m", "property": "surface energy and work function", "of": {"face": "(0 1 -1 8)", "termination": "As, with As at 0.76 Å beneath it as cut"}, "method": {"name": "r²SCAN+rVV10 on a slab", "program": "dft"}, "notes": ["The cut breaks 2.8 As–As (2.52 Å) bonds per nm², for the two new faces together.", "The slab is bare and stoichiometric. A learned potential (PET-OMat) chose its cut and starting positions, from which r²SCAN+rVV10 relaxed it."], "caution": "Some of these results are doubtful; see the notes after them.", "values": {"surface_energy_J_per_m2": null, "work_function_eV": null}, "structure": {"cell": {"a": 3.76, "c": 10.75}, "sites": [["As", "6c", 0, 0, 0.2259]], "relaxed_in": "r²SCAN+rVV10", "starting_structure": "a measured one from the Crystallography Open Database", "slab": {"atoms": 26, "thickness_A": 16.1, "surface_cell": {"a": 3.76, "b": 9.39, "gamma": 90.0}}}, "measured": ["The measured work function is 4.72 eV, from the energies of photoelectrons, on a crystalline evaporated film (Apker et al., Physical Review, 1949).", "A measured value depends on the face, and on how clean and flat the surface was."], "ground_state": {"method": "r²SCAN+rVV10", "program": "dft", "energy_above_hull_meV_per_atom": 0, "magnetic_order": "none"}, "notes_on_the_results": {"notes": ["More than 3.5 Å below the face, neighbouring atoms move 0.5 Å against each other as the slab relaxes, so it may no longer be a piece of this crystal. So its figures are unreliable, and none is given as a value."], "on_the_method": {"known_error": "None applies, since it gives no value."}}, "run_times": {"this_property": ["The learned potential PET-OMat, first guess at the structure, which DFT may not use (2 atoms): 9 s on 4 vCPUs (Intel Xeon).", "The learned potential PET-OMat, screening and relaxations of candidate slabs, 3 runs (at most 112 atoms): from 40 s (1 face) to 2.1 min (12 faces) on 16 vCPUs (AMD EPYC), summing to 3.9 min.", "r²SCAN+rVV10 relaxation in a fixed cell, 3 runs (cell with vacuum): from 8 s (10 atoms, 100 k-points, 4 steps) to 54 s (26 atoms, 40 k-points, 6 steps) on 16 vCPUs (AMD EPYC), summing to 81 s.", "r²SCAN+rVV10 single point, 3 runs: from 14 s (2 atoms, 4,275 k-points) to 39 s (2 atoms, 4,680 k-points) on 4 vCPUs (AMD EPYC), summing to 72 s.", "r²SCAN+rVV10 single point, 3 runs: from 14 s (2 atoms, 4,770 k-points) to 38 s (26 atoms, 90 k-points, cell with vacuum) on 16 vCPUs, summing to 78 s.", "Together these used 1.8 vCPU-hours.", "These runs were for 3 cuts of its faces together."]}}